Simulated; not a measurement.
{"formula": "TmNi2B2C", "space_group": "I4/mmm", "property": "sound speeds, the Debye temperature, and rough estimates of the thermal conductivity", "method": {"name": "Christoffel's equation for sound, starting from the crystal as relaxed in AM05", "program": "VASP 6.6.1", "run_in": "AM05", "by_quantity": ["Debye temperature, longitudinal speed of sound, transverse speed of sound: AM05, from the elastic constants"], "in_general": "The elastic constants, from strained cells in the ground state's own method, give the speeds and the Debye temperature. Cahill's model gives the conductivity of a glass, and Slack's formula a rough one for the crystal, with no scattering calculated and the anharmonicity guessed from Poisson's ratio. In our test on 51 measured crystals, with r²SCAN's elastic constants, Slack's was typically off by a factor of 2.6, either way. The ground state's own program gives the stresses. Our own scripts fit the elastic constants to them, and apply the published formulas.", "caveats": ["Our PAW files hold the 4f electrons of Tm in the core, as those of a trivalent ion, so its 4f moments and levels are left out unless a method treats that shell by name."]}, "values": {"longitudinal_sound_speed_of_a_polycrystal_in_km/s": 6.04, "shear_sound_speed_of_a_polycrystal_in_km/s": 3.04, "Debye_mean_of_the_sound_speeds_in_km/s": 3.36, "highest_sound_speed_in_any_direction_in_km/s": 6.74, "lowest_sound_speed_in_any_direction_in_km/s": 2.66, "acoustic_impedance_of_a_polycrystal_in_MRayl": 51.8, "Debye_temperature_from_the_elastic_constants_in_K": 459, "least_lattice_thermal_conductivity_at_300_K_by_Cahill's_model_in_W/(m_K)": 1.19, "lattice_thermal_conductivity_at_300_K_by_Slack's_formula_in_W/(m_K)": null}, "structure": {"cell": {"a": 3.452, "c": 10.391}, "sites": [["Tm", "2a", 0, 0, 0], ["Ni", "4d", 0, 0.5, 0.25], ["B", "4e", 0, 0, 0.3568], ["C", "2b", 0, 0, 0.5]], "relaxed_in": "AM05", "starting_structure": "a calculated one from the Materials Project"}, "notes_on_the_results": {"notes": ["Sound, from the elastic constants by VASP's AM05: in a polycrystal 6.04 km/s lengthwise and 3.04 in shear, from a bulk modulus of 207 GPa, a shear modulus of 79.3 GPa and a density of 8.58 g/cm³. Its acoustic impedance is 51.8 MRayl.", "The three waves' speeds in km/s are 5.94, 4.23 and 2.66 along a; 5.98, 2.66 and 2.66 along c. Over all directions they range from 2.66 to 6.74.", "Debye temperature: 459 K, from a mean speed of 3.36 km/s, which is over the single crystal's directions and weights the slowest waves most.", "Cahill's model gives 1.19 W/(m K) at 300 K for the conductivity that its lattice would have as a glass, which is roughly the least that it could have.", "In AM05 it is a metal, whose electrons carry and scatter heat, so Slack's estimate is left out."]}, "run_times": {"this_calculation": ["The learned potential PET-OMat, finite-difference Hessian to precondition DFT's relaxation, 4 runs (6 atoms): 8 s each on 4 vCPUs (AMD EPYC), summing to 32 s.", "VASP, AM05 relaxation in a fixed cell for the elastic constants, 4 runs (6 atoms, 20×20×20 k-mesh, 3 steps): 12 to 38 min each on 16 vCPUs, summing to 1.8 h.", "Together these used 29 vCPU-hours."]}}